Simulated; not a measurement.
{"formula": "Pd3Ag2As2", "space_group": "C2/m", "property": "optical response and colour of a metal", "method": {"name": "r²SCAN", "program": "dft", "known_error": "In our tests on 21 metals, its reflectance near 633 nm missed the measured one by 4 percentage points in the median, but by 19 to 28 in copper, TiN and AuAl₂, and in an earlier test by 38 in VN."}, "notes": ["The spectrum is that of independent particles, without local fields or spin–orbit coupling. The free electrons' damping isn't calculated, but taken as 0.1 eV. The transitions between bands are smeared by 0.1 eV, and their lifetimes, which would smooth peaks and dips, are left out.", "A reflectance is a flat surface's at normal incidence, and the colour is that of its mirror reflection in daylight. They and ε are means over polarisations. The film is free-standing and has that mean ε, and the sunlight is AM1.5G. The sphere is far smaller than the wavelength, and a value for a range is a mean over photon energy.", "r²SCAN puts the filled d bands of Ag too high, so any transitions from them begin too low, in a true metal by some tenths of an eV.", "The lowest plasmon is taken as the first energy at which ε₁ rises through zero with an ε₂ under 2, or under 5 if that zero is sharp."], "structure": {"cell": {"a": 11.727, "b": 3.169, "c": 7.022, "beta": 114.47}, "sites": [["Pd", "2a", 0, 0, 0], ["Pd", "4i", 0.1349, 0, 0.4421], ["Ag", "4i", 0.4129, 0, 0.2643], ["As", "4i", 0.3165, 0, 0.7965]], "relaxed_in": "r²SCAN", "starting_structure": "a calculated one from the Alexandria database"}, "values": {"unscreened_plasma_energy_of_free_electrons_eV": 4.25, "least_unscreened_plasma_energy_over_polarisations_eV": 3.27, "polarisation_of_plasmon_and_onset": "in the direction in which the crystal conducts best", "lowest_plasmon_eV": null, "interband_onset_eV": null, "reflectance_percent": {"450 nm": 46, "550 nm": 53, "633 nm": 58, "650 nm": 59}, "permittivity_at_633_nm": {"ε1": -6.1, "ε2": 15}, "interband_ε2": {"0.5 eV": 68, "0.75 eV": 48, "1 eV": 34, "1.25 eV": 27, "1.5 eV": 23, "2 eV": 14, "3 eV": 10, "5 eV": 7.1}, "plasmonic_quality_−ε1/ε2_at_633_nm": 0.41, "colour_CIELAB": {"L*": 78, "a*": 2, "b*": 7, "C*": 7}, "sunlight_absorbed_by_an_opaque_piece_percent": 40, "daylight_through_a_10_nm_film_percent": 33, "width_of_hyperbolic_range_eV": 0.0, "absorption_of_a_small_sphere_in_water_um2_per_um3": {"400 to 700 nm": 20, "700 to 1350 nm": 5.2}, "mean_interband_ε2_from_800_to_2500_nm": 38}, "ground_state": {"method": "r²SCAN", "program": "dft", "energy_above_hull_meV_per_atom": 66, "magnetic_order": "none"}, "notes_on_the_results": {"notes": ["The free electrons' plasma energy is 4.25 eV (4.9 nearly perpendicular to the bc plane, 4.4 along b and 3.3 at 8° from c). The plasmon is given for light polarised in the direction in which the crystal conducts best. That polarisation's ε₁ first rises through zero at 4.44 eV, but with an ε₂ of 7.0 that is too damped to count as a plasmon. That polarisation has no plasmon up to 24 eV.", "For light polarised in the direction in which the crystal conducts best, the ε₂ of the transitions between bands is already over 1 at 0.3 eV, the lowest energy that is looked at, so no onset is given.", "At 633 nm, by axis, ε is −12 + 17i nearly perpendicular to the bc plane, −5.9 + 15i along b and −0.11 + 13i at 5° from c. Depending on the polarisation, the reflectance runs from 47 to 68%, a contrast of 21 points.", "The absorption of a small sphere of it in water has no strong, clear peak between 0.5 and 5 eV, but rises to 62 μm² per μm³ by 5 eV. The sphere's plasmon needs ε₁ near −3.5 and a small ε₂.", "From 1.97 eV to 3.95 eV, ε₁ is negative for one polarisation and positive for another, and that is the widest of several such stretches. But to count as hyperbolic it has to be larger in size than ε₂ in both, and no such range is 0.05 eV wide. Within that stretch it comes nearest at 2.72 eV, where ε is −4.0 + 10i at 41° from a and 4.2 + 11i at 17° from c."]}, "run_times": {"this_property": ["r²SCAN single point with independent-particle optics (7 atoms, 480 k-points, 113 bands, k·p interpolation between the k-points): 2.3 min on 4 vCPUs (AMD EPYC)."]}}